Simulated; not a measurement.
{"formula": "Tm3Ir", "space_group": "Pnma", "property": "electron–phonon coupling and superconductivity", "method": {"name": "An attempt at harmonic phonons and their coupling to the electrons by linear response in r²SCAN, without spin–orbit coupling", "program": "our DFT code", "known_error": "In our tests, several metals that have been made had an imaginary phonon in PBEsol, and of the 48 that didn't, three had one in r²SCAN."}, "notes": ["The remaining notes are on the crystal's structure and ground state.", "Tm is calculated as trivalent, with its 4f electrons held in the core, so their moment and levels are left out. Its PAW file is pslibrary's, regenerated with an added f projector that was set by agreement with VASP.", "The ground state's values with spin–orbit coupling are our DFT code's without it, plus the changes that VASP finds in r²SCAN, since our DFT code can't add it with our PAW files that hold 4f electrons in the core."], "structure": {"cell": {"a": 7.11, "b": 8.924, "c": 6.347}, "sites": [["Tm", "4c", 0.0357, 0.25, 0.1208], ["Tm", "8d", 0.1754, 0.061, 0.6777], ["Ir", "4c", 0.3889, 0.25, 0.9664]], "relaxed_in": "r²SCAN", "starting_structure": "a calculated one from the Materials Project"}, "values": {"electron_phonon_coupling_lambda": null, "superconducting_temperature_without_4f_moments_K": null}, "ground_state": {"method": "r²SCAN", "program": "our DFT code", "energy_above_hull_meV_per_atom": 0, "magnetic_order_without_4f_moments": "none"}, "notes_on_the_results": {"notes": ["No value is given. In r²SCAN it has an imaginary harmonic phonon, of 0.8i meV at Γ, which is small enough to be an error of the meshes or the functional. In that phonon, Tm has 53% of the atoms' mean square displacement and Ir 47%. That displacement is 49% along b and 42% along c. Of the mean square motion between Tm and its nearest neighbours (Ir), nearly all is across the bonds. There were 2 runs, in which the phonons' mesh, the k-points and the Fermi surface's mesh stood for supercells of the following widths. At 11, 34 and 91 Å, a calculated phonon was imaginary, at 0.8i meV. At 11, 46 and 91 Å, the same happened. Spin–orbit coupling is left out, which may matter with Ir."]}, "run_times": {"this_property": ["Our DFT code, r²SCAN single point (16 atoms, 24 k-points): 17 s on 4 vCPUs (Intel Xeon).", "Our DFT code, r²SCAN single point (16 atoms, 240 k-points): 50 s on 16 vCPUs (AMD EPYC).", "Our DFT code, r²SCAN relaxation (16 atoms, 96 k-points, 2 steps): 10 s on 16 vCPUs (AMD EPYC).", "Our DFT code, r²SCAN DFPT electron–phonon coupling with its ground state, Boltzmann resistivity and Eliashberg equations, completed despite an imaginary phonon, 2 runs (16 atoms, 4-point q-mesh, 2,048-point fine k- and q-mesh): 2.4 h (256 k-points) and 2.4 h (108 k-points) on 60 vCPUs (Intel Xeon).", "Together these used 293 vCPU-hours."]}}